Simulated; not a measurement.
{"material": "amorphous Mg₀.₅Zn₀.₅O₀.₇₃N₀.₁₈ on 4H-SiC", "family": "amorphous insulators on GaN and silicon carbide", "design": {"channel": "4H-SiC", "host": "Mg", "guest": "Zn", "share": 0.5, "nitrogen": 0.2}, "what": "one periodic stack of amorphous Mg₀.₅Zn₀.₅O₀.₇₃N₀.₁₈ and 4H-SiC(0001), with two interfaces", "formula": "Mg34Zn34C120H24N14O59Si120", "method": "Quenched from the melt with the learned potential PET-MAD, and partly relaxed in r²SCAN with the channel's inner planes held. The barriers use this stack's line-up, HSE06 edges for the channel, and dielectric-dependent PBE0 edges for the vibrating glass. The channel is two mirrored halves, whose backs are capped with hydrogen and face each other across a gap.", "check_against_measurements": {"summary": "Barriers for holes were compared with 18 photoemission values from three groups, mostly of simple oxides on GaN. A change of insulator within one group's values was 0.63 eV off, against 1.03 eV for predicting no change, but among the metal oxides alone it was hardly better than predicting no change. Barriers for electrons failed the same check (1.6 eV off, no better than no change), and oxynitrides, the interface's own dipole and the other properties are unchecked.", "properties": {"barrier for holes": {"bar": "missed, with an error in a change of 0.63 eV, where 0.5 was allowed and predicting no change gives 1.03", "least_change_taken_as_resolved": "0.65 eV"}}, "failed": {"barrier for electrons": "an error in a change of 1.63 eV, against a bar of 0.50 and 1.60 for predicting no change"}}, "known_limit": "Against 12 measured cases on GaN and SiC, ten of this method's conduction edges were within about 0.8 eV, as often high as low. MgO's was about 3 eV too low, and that of an oxide of Al and Ti 1.5 eV too high. So a change in the barrier for electrons between insulators was no better than predicting none.", "caveats": ["By our own rule, a cell is partly crystallised if its cations' strongest Bragg peak is over half a perfect crystal's. Glassy ones have 0.15 to 0.4 of it, and some lie between.", "The hybrid's gaps of these glasses can miss those of real films by about 2 eV either way. Silica's is 9.9 eV against a measured 8.9 (Afanas'ev and Stesmans, 2000), and MgO's barriers on GaN are 2.3 eV for holes and 0.1 for electrons, against a measured 1.2 and 2.8 (Supardan and colleagues, 2019)."], "quench_ps": 13.8, "partly_crystallised": false, "strongest_bragg_peak_of_the_cations": 0.288, "barriers_ev": {"electrons": null, "holes": null}, "r2scan_gap_at_one_k_point_ev": 0.045, "largest_force_left_ev_angstrom": 0.51, "structure_from_learned_potential": {"lattice_angstrom": [[9.228, 5.328, 0.0], [-9.228, 5.328, 0.0], [0.0, 0.0, 48.303]], "sites_fractional": [["Si", 0.9972, 0.5002, 0.5681], ["Si", 0.1638, 0.836, 0.5668], ["Si", 0.9995, 0.0018, 0.5676], ["Si", 0.1669, 0.3342, 0.5698], ["Si", 0.3266, 0.6657, 0.5665], ["Si", 0.3367, 0.1701, 0.5696], ["Si", 0.4999, 0.5029, 0.5673], ["Si", 0.6631, 0.8332, 0.5672], ["Si", 0.4981, 0.9989, 0.5656], ["Si", 0.6685, 0.3377, 0.5667], ["Si", 0.83, 0.6698, 0.5679], ["Si", 0.8305, 0.1651, 0.5657], ["C", 0.1617, 0.6665, 0.5541], ["C", 0.3327, 0.0024, 0.5543], ["C", 0.1684, 0.169, 0.5554], ["C", 0.3309, 0.5, 0.5548], ["C", 0.4967, 0.8314, 0.5538], ["C", 0.5007, 0.3358, 0.5548], ["C", 0.6647, 0.6688, 0.554], ["C", 0.8308, 0.9989, 0.554], ["C", 0.6652, 0.1683, 0.5538], ["C", 0.8338, 0.5034, 0.5544], ["C", 0.9972, 0.8348, 0.5543], ["C", 0.9996, 0.334, 0.5552], ["Si", 0.1654, 0.6663, 0.5152], ["Si", 0.3329, 0.0008, 0.5153], ["Si", 0.1674, 0.1674, 0.516], ["Si", 0.3326, 0.4994, 0.5155], ["Si", 0.4994, 0.8326, 0.5149], ["Si", 0.4997, 0.3335, 0.5155], ["Si", 0.6664, 0.6671, 0.5152], ["Si", 0.833, 0.9995, 0.5151], ["Si", 0.6663, 0.1672, 0.5148], ["Si", 0.8337, 0.5009, 0.5153], ["Si", 0.9993, 0.8335, 0.5154], ["Si", 0.0006, 0.3337, 0.5156], ["C", 0.1667, 0.5, 0.5023], ["C", 0.3333, 0.8333, 0.5023], ["C", 0.1667, 1.0, 0.5023], ["C", 0.3333, 0.3333, 0.5023], ["C", 0.5, 0.6667, 0.5023], ["C", 0.5, 0.1667, 0.5023], ["C", 0.6667, 0.5, 0.5023], ["C", 0.8333, 0.8333, 0.5023], ["C", 0.6667, 1.0, 0.5023], ["C", 0.8333, 0.3333, 0.5023], ["C", 0.0, 0.6667, 0.5023], ["C", 0.0, 0.1667, 0.5023], ["Si", 0.1667, 0.5, 0.4631], ["Si", 0.3333, 0.8333, 0.4631], ["Si", 0.1667, 1.0, 0.4631], ["Si", 0.3333, 0.3333, 0.4631], ["Si", 0.5, 0.6667, 0.4631], ["Si", 0.5, 0.1667, 0.4631], ["Si", 0.6667, 0.5, 0.4631], ["Si", 0.8333, 0.8333, 0.4631], ["Si", 0.6667, 1.0, 0.4631], ["Si", 0.8333, 0.3333, 0.4631], ["Si", 0.0, 0.6667, 0.4631], ["Si", 0.0, 0.1667, 0.4631], ["C", 0.1667, 0.6667, 0.45], ["C", 0.3333, 0.0, 0.45], ["C", 0.1667, 0.1667, 0.45], ["C", 0.3333, 0.5, 0.45], ["C", 0.5, 0.8333, 0.45], ["C", 0.5, 0.3333, 0.45], ["C", 0.6667, 0.6667, 0.45], ["C", 0.8333, 0.0, 0.45], ["C", 0.6667, 0.1667, 0.45], ["C", 0.8333, 0.5, 0.45], ["C", 0.0, 0.8333, 0.45], ["C", 0.0, 0.3333, 0.45], ["Si", 0.1667, 0.6667, 0.4109], ["Si", 0.3333, 0.0, 0.4109], ["Si", 0.1667, 0.1667, 0.4109], ["Si", 0.3333, 0.5, 0.4109], ["Si", 0.5, 0.8333, 0.4109], ["Si", 0.5, 0.3333, 0.4109], ["Si", 0.6667, 0.6667, 0.4109], ["Si", 0.8333, 0.0, 0.4109], ["Si", 0.6667, 0.1667, 0.4109], ["Si", 0.8333, 0.5, 0.4109], ["Si", 0.0, 0.8333, 0.4109], ["Si", 0.0, 0.3333, 0.4109], ["C", 1.0, 0.5, 0.398], ["C", 0.1667, 0.8333, 0.398], ["C", 0.0, 0.0, 0.398], ["C", 0.1667, 0.3333, 0.398], ["C", 0.3333, 0.6667, 0.398], ["C", 0.3333, 0.1667, 0.398], ["C", 0.5, 0.5, 0.398], ["C", 0.6667, 0.8333, 0.398], ["C", 0.5, 1.0, 0.398], ["C", 0.6667, 0.3333, 0.398], ["C", 0.8333, 0.6667, 0.398], ["C", 0.8333, 0.1667, 0.398], ["Si", 1.0, 0.5, 0.3588], ["Si", 0.1667, 0.8333, 0.3588], ["Si", 0.0, 0.0, 0.3588], ["Si", 0.1667, 0.3333, 0.3588], ["Si", 0.3333, 0.6667, 0.3588], ["Si", 0.3333, 0.1667, 0.3588], ["Si", 0.5, 0.5, 0.3588], ["Si", 0.6667, 0.8333, 0.3588], ["Si", 0.5, 1.0, 0.3588], ["Si", 0.6667, 0.3333, 0.3588], ["Si", 0.8333, 0.6667, 0.3588], ["Si", 0.8333, 0.1667, 0.3588], ["C", 0.1667, 0.6667, 0.3458], ["C", 0.3333, 0.0, 0.3458], ["C", 0.1667, 0.1667, 0.3458], ["C", 0.3333, 0.5, 0.3458], ["C", 0.5, 0.8333, 0.3458], ["C", 0.5, 0.3333, 0.3458], ["C", 0.6667, 0.6667, 0.3458], ["C", 0.8333, 0.0, 0.3458], ["C", 0.6667, 0.1667, 0.3458], ["C", 0.8333, 0.5, 0.3458], ["C", 0.0, 0.8333, 0.3458], ["C", 0.0, 0.3333, 0.3458], ["H", 0.1667, 0.6667, 0.3236], ["H", 0.3333, 0.0, 0.3236], ["H", 0.1667, 0.1667, 0.3236], ["H", 0.3333, 0.5, 0.3236], ["H", 0.5, 0.8333, 0.3236], ["H", 0.5, 0.3333, 0.3236], ["H", 0.6667, 0.6667, 0.3236], ["H", 0.8333, 0.0, 0.3236], ["H", 0.6667, 0.1667, 0.3236], ["H", 0.8333, 0.5, 0.3236], ["H", 0.0, 0.8333, 0.3236], ["H", 0.0, 0.3333, 0.3236], ["Si", 0.0037, 0.5068, 0.9979], ["Si", 0.1659, 0.8365, 0.9994], ["Si", 0.9967, 0.0012, 0.001], ["Si", 0.1637, 0.3316, 0.9979], ["Si", 0.334, 0.6729, 0.9975], ["Si", 0.3377, 0.1708, 0.9996], ["Si", 0.4995, 0.4996, 0.9983], ["Si", 0.6629, 0.8358, 0.0016], ["Si", 0.5015, 0.0059, 0.9996], ["Si", 0.6716, 0.3379, 0.9974], ["Si", 0.8338, 0.6744, 0.9981], ["Si", 0.8337, 0.1704, 0.0013], ["C", 0.1686, 0.6703, 0.0129], ["C", 0.3353, 0.0042, 0.0131], ["C", 0.1673, 0.1681, 0.0123], ["C", 0.3316, 0.5012, 0.0116], ["C", 0.4981, 0.8376, 0.0131], ["C", 0.5032, 0.3361, 0.0125], ["C", 0.6646, 0.6687, 0.0129], ["C", 0.8316, 0.0021, 0.0139], ["C", 0.6674, 0.1705, 0.0131], ["C", 0.8352, 0.5055, 0.012], ["C", 0.9991, 0.837, 0.0134], ["C", 0.0013, 0.3366, 0.0126], ["Si", 0.1669, 0.6668, 0.0514], ["Si", 0.3338, 0.0007, 0.0518], ["Si", 0.1673, 0.1673, 0.0517], ["Si", 0.3327, 0.5002, 0.051], ["Si", 0.4987, 0.8336, 0.0519], ["Si", 0.5011, 0.3341, 0.0515], ["Si", 0.6662, 0.6663, 0.0517], ["Si", 0.8331, 0.0002, 0.0525], ["Si", 0.6666, 0.1678, 0.0519], ["Si", 0.8337, 0.5011, 0.051], ["Si", 0.9997, 0.8333, 0.0519], ["Si", 0.0009, 0.3348, 0.0516], ["C", 0.1667, 0.5, 0.065], ["C", 0.3333, 0.8333, 0.065], ["C", 0.1667, 1.0, 0.065], ["C", 0.3333, 0.3333, 0.065], ["C", 0.5, 0.6667, 0.065], ["C", 0.5, 0.1667, 0.065], ["C", 0.6667, 0.5, 0.065], ["C", 0.8333, 0.8333, 0.065], ["C", 0.6667, 1.0, 0.065], ["C", 0.8333, 0.3333, 0.065], ["C", 0.0, 0.6667, 0.065], ["C", 0.0, 0.1667, 0.065], ["Si", 0.1667, 0.5, 0.1043], ["Si", 0.3333, 0.8333, 0.1043], ["Si", 0.1667, 1.0, 0.1043], ["Si", 0.3333, 0.3333, 0.1043], ["Si", 0.5, 0.6667, 0.1043], ["Si", 0.5, 0.1667, 0.1043], ["Si", 0.6667, 0.5, 0.1043], ["Si", 0.8333, 0.8333, 0.1043], ["Si", 0.6667, 1.0, 0.1043], ["Si", 0.8333, 0.3333, 0.1043], ["Si", 0.0, 0.6667, 0.1043], ["Si", 0.0, 0.1667, 0.1043], ["C", 0.1667, 0.6667, 0.1173], ["C", 0.3333, 0.0, 0.1173], ["C", 0.1667, 0.1667, 0.1173], ["C", 0.3333, 0.5, 0.1173], ["C", 0.5, 0.8333, 0.1173], ["C", 0.5, 0.3333, 0.1173], ["C", 0.6667, 0.6667, 0.1173], ["C", 0.8333, 0.0, 0.1173], ["C", 0.6667, 0.1667, 0.1173], ["C", 0.8333, 0.5, 0.1173], ["C", 0.0, 0.8333, 0.1173], ["C", 0.0, 0.3333, 0.1173], ["Si", 0.1667, 0.6667, 0.1564], ["Si", 0.3333, 0.0, 0.1564], ["Si", 0.1667, 0.1667, 0.1564], ["Si", 0.3333, 0.5, 0.1564], ["Si", 0.5, 0.8333, 0.1564], ["Si", 0.5, 0.3333, 0.1564], ["Si", 0.6667, 0.6667, 0.1564], ["Si", 0.8333, 0.0, 0.1564], ["Si", 0.6667, 0.1667, 0.1564], ["Si", 0.8333, 0.5, 0.1564], ["Si", 0.0, 0.8333, 0.1564], ["Si", 0.0, 0.3333, 0.1564], ["C", 1.0, 0.5, 0.1693], ["C", 0.1667, 0.8333, 0.1693], ["C", 0.0, 0.0, 0.1693], ["C", 0.1667, 0.3333, 0.1693], ["C", 0.3333, 0.6667, 0.1693], ["C", 0.3333, 0.1667, 0.1693], ["C", 0.5, 0.5, 0.1693], ["C", 0.6667, 0.8333, 0.1693], ["C", 0.5, 1.0, 0.1693], ["C", 0.6667, 0.3333, 0.1693], ["C", 0.8333, 0.6667, 0.1693], ["C", 0.8333, 0.1667, 0.1693], ["Si", 1.0, 0.5, 0.2085], ["Si", 0.1667, 0.8333, 0.2085], ["Si", 0.0, 0.0, 0.2085], ["Si", 0.1667, 0.3333, 0.2085], ["Si", 0.3333, 0.6667, 0.2085], ["Si", 0.3333, 0.1667, 0.2085], ["Si", 0.5, 0.5, 0.2085], ["Si", 0.6667, 0.8333, 0.2085], ["Si", 0.5, 1.0, 0.2085], ["Si", 0.6667, 0.3333, 0.2085], ["Si", 0.8333, 0.6667, 0.2085], ["Si", 0.8333, 0.1667, 0.2085], ["C", 0.1667, 0.6667, 0.2216], ["C", 0.3333, 0.0, 0.2216], ["C", 0.1667, 0.1667, 0.2216], ["C", 0.3333, 0.5, 0.2216], ["C", 0.5, 0.8333, 0.2216], ["C", 0.5, 0.3333, 0.2216], ["C", 0.6667, 0.6667, 0.2216], ["C", 0.8333, 0.0, 0.2216], ["C", 0.6667, 0.1667, 0.2216], ["C", 0.8333, 0.5, 0.2216], ["C", 0.0, 0.8333, 0.2216], ["C", 0.0, 0.3333, 0.2216], ["H", 0.1667, 0.6667, 0.2437], ["H", 0.3333, 0.0, 0.2437], ["H", 0.1667, 0.1667, 0.2437], ["H", 0.3333, 0.5, 0.2437], ["H", 0.5, 0.8333, 0.2437], ["H", 0.5, 0.3333, 0.2437], ["H", 0.6667, 0.6667, 0.2437], ["H", 0.8333, 0.0, 0.2437], ["H", 0.6667, 0.1667, 0.2437], ["H", 0.8333, 0.5, 0.2437], ["H", 0.0, 0.8333, 0.2437], ["H", 0.0, 0.3333, 0.2437], ["Mg", 0.6877, 0.1734, 0.9425], ["O", 0.325, 0.0518, 0.7038], ["O", 0.3283, 0.1361, 0.8083], ["O", 0.6196, 0.4086, 0.904], ["O", 0.3147, 0.6665, 0.6005], ["Zn", 0.5271, 0.2188, 0.8891], ["O", 0.095, 0.2369, 0.7028], ["O", 0.1252, 0.2276, 0.7623], ["N", 0.5523, 0.9028, 0.8573], ["O", 0.7968, 0.708, 0.8591], ["Zn", 0.4196, 0.8063, 0.8286], ["Mg", 0.5354, 0.2359, 0.7993], ["Mg", 0.1629, 0.1615, 0.7973], ["O", 0.108, 0.8698, 0.8604], ["O", 0.9129, 0.6171, 0.9077], ["N", 0.168, 0.3371, 0.606], ["O", 0.5454, 0.159, 0.6494], ["O", 0.5624, 0.4111, 0.8203], ["Mg", 0.2104, 0.9552, 0.8267], ["N", 0.5322, 0.8893, 0.7563], ["Mg", 0.8265, 0.8107, 0.7224], ["O", 0.8596, 0.0158, 0.8674], ["O", 0.6388, 0.157, 0.7075], ["O", 0.6825, 0.0039, 0.9203], ["Zn", 0.5866, 0.4709, 0.6879], ["O", 0.4005, 0.3384, 0.7076], ["O", 0.118, 0.0657, 0.6581], ["Mg", 0.9459, 0.0588, 0.678], ["O", 0.9935, 0.0072, 0.6012], ["O", 0.657, 0.8428, 0.9674], ["Mg", 0.4547, 0.4812, 0.8005], ["Zn", 0.6316, 0.9759, 0.7207], ["O", 0.8245, 0.9867, 0.7126], ["Zn", 0.3665, 0.7233, 0.7396], ["Zn", 0.0055, 0.3326, 0.6844], ["N", 0.6808, 0.3353, 0.9621], ["Zn", 0.6638, 0.0703, 0.8363], ["N", 0.7101, 0.2047, 0.8092], ["Zn", 0.0085, 0.8438, 0.9466], ["Zn", 0.3366, 0.5052, 0.6212], ["O", 0.9003, 0.6219, 0.8035], ["Mg", 0.3642, 0.9397, 0.7711], ["O", 0.4601, 0.5084, 0.7616], ["O", 0.6433, 0.7253, 0.9102], ["Zn", 0.6519, 0.7896, 0.6777], ["Mg", 0.1756, 0.688, 0.9457], ["Mg", 0.7501, 0.5513, 0.8336], ["Zn", 0.8196, 0.9977, 0.9479], ["Mg", 0.3761, 0.7361, 0.6734], ["N", 0.8918, 0.1977, 0.6546], ["O", 0.9835, 0.0054, 0.9666], ["O", 0.8141, 0.6648, 0.6013], ["Mg", 0.6542, 0.6809, 0.9484], ["O", 0.88, 0.2945, 0.913], ["Mg", 0.6585, 0.6661, 0.6262], ["O", 0.7556, 0.7483, 0.7614], ["O", 0.2801, 0.8343, 0.8081], ["Mg", 0.4943, 0.2175, 0.7242], ["O", 0.8199, 0.1555, 0.5999], ["Zn", 0.5379, 0.365, 0.9449], ["Mg", 0.9669, 0.146, 0.7352], ["N", 0.01, 0.511, 0.9628], ["Mg", 0.1078, 0.6036, 0.727], ["O", 0.9838, 0.6537, 0.6485], ["Zn", 0.8496, 0.134, 0.8932], ["Zn", 0.9927, 0.3182, 0.6224], ["N", 0.157, 0.3202, 0.9614], ["Mg", 0.6291, 0.555, 0.7412], ["Zn", 0.0018, 0.3449, 0.9469], ["Zn", 0.2453, 0.1778, 0.6887], ["O", 0.5046, 0.1481, 0.7619], ["Zn", 0.5087, 0.3237, 0.6265], ["O", 0.3514, 0.1566, 0.87], ["Mg", 0.0983, 0.6789, 0.7909], ["O", 0.5067, 0.0146, 0.9651], ["Mg", 0.8332, 0.9976, 0.6219], ["Mg", 0.9732, 0.6771, 0.8699], ["Zn", 0.1684, 0.8696, 0.7162], ["O", 0.6774, 0.4262, 0.7225], ["N", 0.3442, 0.6823, 0.9619], ["Mg", 0.9939, 0.8447, 0.6573], ["Zn", 0.3275, 0.502, 0.953], ["Zn", 0.5119, 0.9878, 0.8895], ["Mg", 0.3752, 0.276, 0.8399], ["O", 0.2728, 0.7361, 0.7049], ["N", 0.167, 0.843, 0.9653], ["Zn", 0.8481, 0.5276, 0.9493], ["N", 0.346, 0.1717, 0.6054], ["Mg", 0.1455, 0.6856, 0.6238], ["O", 0.2639, 0.3483, 0.8193], ["Mg", 0.4778, 0.8204, 0.6212], ["Zn", 0.6625, 0.1668, 0.6187], ["Zn", 0.1671, 0.163, 0.9457], ["Zn", 0.667, 0.8397, 0.8788], ["O", 0.3251, 0.8405, 0.6454], ["O", 0.5033, 0.5095, 0.6011], ["O", 0.0244, 0.9603, 0.8112], ["Zn", 0.6767, 0.1153, 0.7725], ["O", 0.3435, 0.8935, 0.9136], ["Zn", 0.9311, 0.614, 0.6874], ["Mg", 0.8252, 0.5208, 0.6244], ["O", 0.681, 0.343, 0.601], ["Mg", 0.2878, 0.3831, 0.7368], ["O", 0.1466, 0.014, 0.9221], ["O", 0.5041, 0.993, 0.5996], ["O", 0.6443, 0.4889, 0.6488], ["O", 0.6576, 0.8355, 0.6018], ["Mg", 0.7266, 0.6167, 0.8963], ["N", 0.4974, 0.4975, 0.963], ["O", 0.5664, 0.9155, 0.6791], ["O", 0.8323, 0.1659, 0.9672], ["O", 0.4668, 0.66, 0.6469], ["O", 0.1695, 0.7769, 0.7541], ["Mg", 0.5037, 0.8544, 0.9427], ["O", 0.8641, 0.2432, 0.7509], ["N", 0.8318, 0.69, 0.963], ["Zn", 0.9486, 0.9169, 0.8508], ["Zn", 0.7067, 0.1467, 0.6714], ["O", 0.8624, 0.4756, 0.855], ["O", 0.165, 0.8397, 0.6002], ["Mg", 0.8788, 0.4031, 0.8191], ["Mg", 0.8936, 0.7893, 0.7904], ["O", 0.0664, 0.4844, 0.8005], ["O", 0.8114, 0.8604, 0.6518], ["O", 0.6369, 0.6603, 0.7058], ["Mg", 0.7888, 0.3313, 0.7249], ["Mg", 0.326, 0.0033, 0.9462], ["O", 0.9924, 0.4986, 0.6028], ["O", 0.9595, 0.4621, 0.7027], ["Zn", 0.2406, 0.5096, 0.8138], ["Zn", 0.3357, 0.9984, 0.6209], ["O", 0.4409, 0.6588, 0.8082], ["Mg", 0.8168, 0.4138, 0.8943], ["Zn", 0.4236, 0.0039, 0.6766], ["Zn", 0.1697, 0.1609, 0.6216], ["O", 0.2091, 0.5177, 0.7442], ["Zn", 0.5666, 0.7405, 0.7724], ["Mg", 0.2303, 0.98, 0.8906], ["O", 0.3443, 0.1747, 0.9653], ["Zn", 0.0544, 0.367, 0.7688], ["N", 0.9812, 0.8017, 0.7004]]}, "structure_after_r2scan": {"lattice_angstrom": [[9.228, 5.328, 0.0], [-9.228, 5.328, 0.0], [0.0, 0.0, 48.303]], "sites_fractional": [["Si", 0.9989, 0.4981, 0.5679], ["Si", 0.1646, 0.8338, 0.567], ["Si", 0.0017, 0.0009, 0.5677], ["Si", 0.1694, 0.3329, 0.5697], ["Si", 0.3288, 0.6647, 0.5664], ["Si", 0.3391, 0.1684, 0.5694], ["Si", 0.5025, 0.5019, 0.5668], ["Si", 0.6668, 0.8329, 0.5672], ["Si", 0.4996, 0.9976, 0.5656], ["Si", 0.6707, 0.337, 0.5664], ["Si", 0.8331, 0.6685, 0.5678], ["Si", 0.8322, 0.164, 0.5662], ["C", 0.1637, 0.6654, 0.5542], ["C", 0.3337, 0.0003, 0.5545], ["C", 0.1704, 0.1677, 0.5555], ["C", 0.3332, 0.4994, 0.5548], ["C", 0.4991, 0.8308, 0.554], ["C", 0.5023, 0.3346, 0.5547], ["C", 0.6674, 0.6681, 0.5541], ["C", 0.8334, 0.9989, 0.5542], ["C", 0.6667, 0.1671, 0.554], ["C", 0.8358, 0.5023, 0.5543], ["C", 0.9992, 0.834, 0.5544], ["C", 0.0012, 0.3322, 0.5554], ["Si", 0.1656, 0.6661, 0.5152], ["Si", 0.333, 0.0004, 0.5153], ["Si", 0.1677, 0.1671, 0.516], ["Si", 0.3329, 0.4993, 0.5155], ["Si", 0.4998, 0.8324, 0.515], ["Si", 0.5, 0.3332, 0.5154], ["Si", 0.6669, 0.6671, 0.5152], ["Si", 0.8334, 0.9994, 0.5152], ["Si", 0.6666, 0.1669, 0.5149], ["Si", 0.8341, 0.5008, 0.5153], ["Si", 0.9996, 0.8334, 0.5154], ["Si", 0.0007, 0.3332, 0.5156], ["C", 0.1667, 0.5, 0.5023], ["C", 0.3333, 0.8333, 0.5023], ["C", 0.1667, 1.0, 0.5023], ["C", 0.3333, 0.3333, 0.5023], ["C", 0.5, 0.6667, 0.5023], ["C", 0.5, 0.1667, 0.5023], ["C", 0.6667, 0.5, 0.5023], ["C", 0.8333, 0.8333, 0.5023], ["C", 0.6667, 1.0, 0.5023], ["C", 0.8333, 0.3333, 0.5023], ["C", 0.0, 0.6667, 0.5023], ["C", 0.0, 0.1667, 0.5023], ["Si", 0.1667, 0.5, 0.4631], ["Si", 0.3333, 0.8333, 0.4631], ["Si", 0.1667, 1.0, 0.4631], ["Si", 0.3333, 0.3333, 0.4631], ["Si", 0.5, 0.6667, 0.4631], ["Si", 0.5, 0.1667, 0.4631], ["Si", 0.6667, 0.5, 0.4631], ["Si", 0.8333, 0.8333, 0.4631], ["Si", 0.6667, 1.0, 0.4631], ["Si", 0.8333, 0.3333, 0.4631], ["Si", 0.0, 0.6667, 0.4631], ["Si", 0.0, 0.1667, 0.4631], ["C", 0.1667, 0.6667, 0.45], ["C", 0.3333, 0.0, 0.45], ["C", 0.1667, 0.1667, 0.45], ["C", 0.3333, 0.5, 0.45], ["C", 0.5, 0.8333, 0.45], ["C", 0.5, 0.3333, 0.45], ["C", 0.6667, 0.6667, 0.45], ["C", 0.8333, 0.0, 0.45], ["C", 0.6667, 0.1667, 0.45], ["C", 0.8333, 0.5, 0.45], ["C", 0.0, 0.8333, 0.45], ["C", 0.0, 0.3333, 0.45], ["Si", 0.1667, 0.6667, 0.4109], ["Si", 0.3333, 0.0, 0.4109], ["Si", 0.1667, 0.1667, 0.4109], ["Si", 0.3333, 0.5, 0.4109], ["Si", 0.5, 0.8333, 0.4109], ["Si", 0.5, 0.3333, 0.4109], ["Si", 0.6667, 0.6667, 0.4109], ["Si", 0.8333, 0.0, 0.4109], ["Si", 0.6667, 0.1667, 0.4109], ["Si", 0.8333, 0.5, 0.4109], ["Si", 0.0, 0.8333, 0.4109], ["Si", 0.0, 0.3333, 0.4109], ["C", 1.0, 0.5, 0.398], ["C", 0.1667, 0.8333, 0.398], ["C", 0.0, 0.0, 0.398], ["C", 0.1667, 0.3333, 0.398], ["C", 0.3333, 0.6667, 0.398], ["C", 0.3333, 0.1667, 0.398], ["C", 0.5, 0.5, 0.398], ["C", 0.6667, 0.8333, 0.398], ["C", 0.5, 1.0, 0.398], ["C", 0.6667, 0.3333, 0.398], ["C", 0.8333, 0.6667, 0.398], ["C", 0.8333, 0.1667, 0.398], ["Si", 1.0, 0.5, 0.3588], ["Si", 0.1667, 0.8333, 0.3588], ["Si", 0.0, 0.0, 0.3588], ["Si", 0.1667, 0.3333, 0.3588], ["Si", 0.3333, 0.6667, 0.3588], ["Si", 0.3333, 0.1667, 0.3588], ["Si", 0.5, 0.5, 0.3588], ["Si", 0.6667, 0.8333, 0.3588], ["Si", 0.5, 1.0, 0.3588], ["Si", 0.6667, 0.3333, 0.3588], ["Si", 0.8333, 0.6667, 0.3588], ["Si", 0.8333, 0.1667, 0.3588], ["C", 0.1667, 0.6667, 0.3458], ["C", 0.3333, 0.0, 0.3458], ["C", 0.1667, 0.1667, 0.3458], ["C", 0.3333, 0.5, 0.3458], ["C", 0.5, 0.8333, 0.3458], ["C", 0.5, 0.3333, 0.3458], ["C", 0.6667, 0.6667, 0.3458], ["C", 0.8333, 0.0, 0.3458], ["C", 0.6667, 0.1667, 0.3458], ["C", 0.8333, 0.5, 0.3458], ["C", 0.0, 0.8333, 0.3458], ["C", 0.0, 0.3333, 0.3458], ["H", 0.1667, 0.6667, 0.3236], ["H", 0.3333, 0.0, 0.3236], ["H", 0.1667, 0.1667, 0.3236], ["H", 0.3333, 0.5, 0.3236], ["H", 0.5, 0.8333, 0.3236], ["H", 0.5, 0.3333, 0.3236], ["H", 0.6667, 0.6667, 0.3236], ["H", 0.8333, 0.0, 0.3236], ["H", 0.6667, 0.1667, 0.3236], ["H", 0.8333, 0.5, 0.3236], ["H", 0.0, 0.8333, 0.3236], ["H", 0.0, 0.3333, 0.3236], ["Si", 0.9987, 0.4987, 0.9985], ["Si", 0.165, 0.8313, 0.9996], ["Si", 0.9944, 0.9974, 0.0011], ["Si", 0.164, 0.3279, 0.9989], ["Si", 0.3292, 0.6695, 0.9973], ["Si", 0.3315, 0.1641, 0.0015], ["Si", 0.4987, 0.5012, 0.999], ["Si", 0.6616, 0.832, 0.0009], ["Si", 0.499, 0.0009, 0.0011], ["Si", 0.6659, 0.3294, 0.9994], ["Si", 0.8346, 0.6683, 0.9979], ["Si", 0.8324, 0.1657, 0.0017], ["C", 0.1643, 0.6646, 0.0128], ["C", 0.3324, 0.999, 0.0136], ["C", 0.1638, 0.1634, 0.013], ["C", 0.3303, 0.5001, 0.0116], ["C", 0.496, 0.8322, 0.0128], ["C", 0.499, 0.3333, 0.0127], ["C", 0.6661, 0.6667, 0.0124], ["C", 0.8294, 0.9977, 0.0137], ["C", 0.6661, 0.1655, 0.0137], ["C", 0.8315, 0.4997, 0.0121], ["C", 0.9977, 0.8329, 0.0129], ["C", 0.0, 0.3323, 0.0128], ["Si", 0.1664, 0.6659, 0.0517], ["Si", 0.333, 0.9995, 0.0523], ["Si", 0.1661, 0.1662, 0.0522], ["Si", 0.3324, 0.5003, 0.0514], ["Si", 0.4985, 0.8325, 0.052], ["Si", 0.5003, 0.3338, 0.0519], ["Si", 0.6668, 0.6663, 0.0518], ["Si", 0.8324, 0.9993, 0.0525], ["Si", 0.6666, 0.1668, 0.0524], ["Si", 0.8332, 0.5003, 0.0515], ["Si", 0.9995, 0.8327, 0.0519], ["Si", 0.0006, 0.3339, 0.0519], ["C", 0.1667, 0.5, 0.065], ["C", 0.3333, 0.8333, 0.065], ["C", 0.1667, 1.0, 0.065], ["C", 0.3333, 0.3333, 0.065], ["C", 0.5, 0.6667, 0.065], ["C", 0.5, 0.1667, 0.065], ["C", 0.6667, 0.5, 0.065], ["C", 0.8333, 0.8333, 0.065], ["C", 0.6667, 1.0, 0.065], ["C", 0.8333, 0.3333, 0.065], ["C", 0.0, 0.6667, 0.065], ["C", 0.0, 0.1667, 0.065], ["Si", 0.1667, 0.5, 0.1043], ["Si", 0.3333, 0.8333, 0.1043], ["Si", 0.1667, 1.0, 0.1043], ["Si", 0.3333, 0.3333, 0.1043], ["Si", 0.5, 0.6667, 0.1043], ["Si", 0.5, 0.1667, 0.1043], ["Si", 0.6667, 0.5, 0.1043], ["Si", 0.8333, 0.8333, 0.1043], ["Si", 0.6667, 1.0, 0.1043], ["Si", 0.8333, 0.3333, 0.1043], ["Si", 0.0, 0.6667, 0.1043], ["Si", 0.0, 0.1667, 0.1043], ["C", 0.1667, 0.6667, 0.1173], ["C", 0.3333, 0.0, 0.1173], ["C", 0.1667, 0.1667, 0.1173], ["C", 0.3333, 0.5, 0.1173], ["C", 0.5, 0.8333, 0.1173], ["C", 0.5, 0.3333, 0.1173], ["C", 0.6667, 0.6667, 0.1173], ["C", 0.8333, 0.0, 0.1173], ["C", 0.6667, 0.1667, 0.1173], ["C", 0.8333, 0.5, 0.1173], ["C", 0.0, 0.8333, 0.1173], ["C", 0.0, 0.3333, 0.1173], ["Si", 0.1667, 0.6667, 0.1564], ["Si", 0.3333, 0.0, 0.1564], ["Si", 0.1667, 0.1667, 0.1564], ["Si", 0.3333, 0.5, 0.1564], ["Si", 0.5, 0.8333, 0.1564], ["Si", 0.5, 0.3333, 0.1564], ["Si", 0.6667, 0.6667, 0.1564], ["Si", 0.8333, 0.0, 0.1564], ["Si", 0.6667, 0.1667, 0.1564], ["Si", 0.8333, 0.5, 0.1564], ["Si", 0.0, 0.8333, 0.1564], ["Si", 0.0, 0.3333, 0.1564], ["C", 1.0, 0.5, 0.1693], ["C", 0.1667, 0.8333, 0.1693], ["C", 0.0, 0.0, 0.1693], ["C", 0.1667, 0.3333, 0.1693], ["C", 0.3333, 0.6667, 0.1693], ["C", 0.3333, 0.1667, 0.1693], ["C", 0.5, 0.5, 0.1693], ["C", 0.6667, 0.8333, 0.1693], ["C", 0.5, 1.0, 0.1693], ["C", 0.6667, 0.3333, 0.1693], ["C", 0.8333, 0.6667, 0.1693], ["C", 0.8333, 0.1667, 0.1693], ["Si", 1.0, 0.5, 0.2085], ["Si", 0.1667, 0.8333, 0.2085], ["Si", 0.0, 0.0, 0.2085], ["Si", 0.1667, 0.3333, 0.2085], ["Si", 0.3333, 0.6667, 0.2085], ["Si", 0.3333, 0.1667, 0.2085], ["Si", 0.5, 0.5, 0.2085], ["Si", 0.6667, 0.8333, 0.2085], ["Si", 0.5, 1.0, 0.2085], ["Si", 0.6667, 0.3333, 0.2085], ["Si", 0.8333, 0.6667, 0.2085], ["Si", 0.8333, 0.1667, 0.2085], ["C", 0.1667, 0.6667, 0.2216], ["C", 0.3333, 0.0, 0.2216], ["C", 0.1667, 0.1667, 0.2216], ["C", 0.3333, 0.5, 0.2216], ["C", 0.5, 0.8333, 0.2216], ["C", 0.5, 0.3333, 0.2216], ["C", 0.6667, 0.6667, 0.2216], ["C", 0.8333, 0.0, 0.2216], ["C", 0.6667, 0.1667, 0.2216], ["C", 0.8333, 0.5, 0.2216], ["C", 0.0, 0.8333, 0.2216], ["C", 0.0, 0.3333, 0.2216], ["H", 0.1667, 0.6667, 0.2437], ["H", 0.3333, 0.0, 0.2437], ["H", 0.1667, 0.1667, 0.2437], ["H", 0.3333, 0.5, 0.2437], ["H", 0.5, 0.8333, 0.2437], ["H", 0.5, 0.3333, 0.2437], ["H", 0.6667, 0.6667, 0.2437], ["H", 0.8333, 0.0, 0.2437], ["H", 0.6667, 0.1667, 0.2437], ["H", 0.8333, 0.5, 0.2437], ["H", 0.0, 0.8333, 0.2437], ["H", 0.0, 0.3333, 0.2437], ["Mg", 0.6747, 0.1554, 0.946], ["O", 0.351, 0.0373, 0.7057], ["O", 0.3775, 0.1406, 0.8126], ["O", 0.7471, 0.4468, 0.9064], ["O", 0.3187, 0.6646, 0.6007], ["Zn", 0.5878, 0.2851, 0.8935], ["O", 0.1263, 0.2284, 0.7031], ["O", 0.1531, 0.2082, 0.7627], ["N", 0.5912, 0.9061, 0.8577], ["O", 0.8757, 0.7157, 0.8602], ["Zn", 0.4706, 0.8094, 0.8269], ["Mg", 0.5768, 0.2348, 0.7998], ["Mg", 0.2148, 0.1641, 0.7974], ["O", 0.1799, 0.9023, 0.859], ["O", 0.0341, 0.653, 0.9062], ["N", 0.1738, 0.3345, 0.6062], ["O", 0.5731, 0.1627, 0.6518], ["O", 0.6168, 0.4143, 0.8233], ["Mg", 0.2541, 0.9468, 0.8225], ["N", 0.5631, 0.8721, 0.7534], ["Mg", 0.8433, 0.8, 0.7215], ["O", 0.9022, 0.009, 0.8653], ["O", 0.6759, 0.1564, 0.7087], ["O", 0.6837, 0.0048, 0.9206], ["Zn", 0.6092, 0.4634, 0.6869], ["O", 0.4301, 0.3214, 0.7062], ["O", 0.1391, 0.0543, 0.6578], ["Mg", 0.9687, 0.0517, 0.6777], ["O", 0.9984, 0.0067, 0.6014], ["O", 0.6543, 0.8337, 0.9663], ["Mg", 0.5126, 0.4822, 0.8009], ["Zn", 0.6594, 0.9718, 0.719], ["O", 0.8515, 0.9808, 0.713], ["Zn", 0.4288, 0.6917, 0.7349], ["Zn", 0.0392, 0.3275, 0.6841], ["N", 0.6625, 0.3168, 0.9635], ["Zn", 0.7063, 0.0725, 0.836], ["N", 0.757, 0.2099, 0.8094], ["Zn", 0.0133, 0.8447, 0.9471], ["Zn", 0.3418, 0.5033, 0.6205], ["O", 0.9467, 0.613, 0.8026], ["Mg", 0.4055, 0.9205, 0.7664], ["O", 0.4855, 0.4488, 0.7627], ["O", 0.7175, 0.7429, 0.9089], ["Zn", 0.6651, 0.7778, 0.677], ["Mg", 0.1441, 0.6675, 0.9424], ["Mg", 0.8102, 0.553, 0.8355], ["Zn", 0.819, 0.9921, 0.9466], ["Mg", 0.3953, 0.736, 0.6716], ["N", 0.9171, 0.1924, 0.6554], ["O", 0.9815, 0.9987, 0.9664], ["O", 0.8214, 0.6631, 0.6013], ["Mg", 0.6641, 0.6774, 0.9463], ["O", 0.9518, 0.2965, 0.909], ["Mg", 0.6665, 0.6647, 0.6248], ["O", 0.7863, 0.7341, 0.7618], ["O", 0.3271, 0.8266, 0.8057], ["Mg", 0.5279, 0.2095, 0.7239], ["O", 0.8225, 0.1543, 0.6008], ["Zn", 0.5073, 0.3414, 0.9536], ["Mg", 0.9967, 0.138, 0.735], ["N", 0.9936, 0.4935, 0.9631], ["Mg", 0.1565, 0.598, 0.728], ["O", 0.9937, 0.6409, 0.6491], ["Zn", 0.9128, 0.1373, 0.8904], ["Zn", 0.9983, 0.3151, 0.6223], ["N", 0.1623, 0.3161, 0.9625], ["Mg", 0.6533, 0.541, 0.7411], ["Zn", 0.0042, 0.3347, 0.9482], ["Zn", 0.2706, 0.1625, 0.6878], ["O", 0.5413, 0.137, 0.7627], ["Zn", 0.5143, 0.3332, 0.624], ["O", 0.408, 0.2169, 0.8792], ["Mg", 0.1438, 0.6699, 0.7897], ["O", 0.5015, 0.0071, 0.9667], ["Mg", 0.8406, 0.9962, 0.6225], ["Mg", 0.0599, 0.7007, 0.867], ["Zn", 0.1832, 0.8622, 0.7173], ["O", 0.7156, 0.4288, 0.7202], ["N", 0.3295, 0.6778, 0.9608], ["Mg", 0.0063, 0.8327, 0.6571], ["Zn", 0.3226, 0.5009, 0.9528], ["Zn", 0.5514, 0.9955, 0.8889], ["Mg", 0.4236, 0.2839, 0.8421], ["O", 0.3174, 0.7215, 0.7061], ["N", 0.167, 0.8329, 0.9651], ["Zn", 0.8226, 0.4956, 0.9495], ["N", 0.353, 0.1701, 0.6056], ["Mg", 0.1527, 0.6788, 0.6229], ["O", 0.3161, 0.3537, 0.8197], ["Mg", 0.4858, 0.8193, 0.62], ["Zn", 0.6611, 0.1654, 0.6176], ["Zn", 0.1624, 0.1573, 0.9454], ["Zn", 0.7088, 0.8425, 0.8781], ["O", 0.3346, 0.8396, 0.6456], ["O", 0.5083, 0.507, 0.6009], ["O", 0.0727, 0.9513, 0.8082], ["Zn", 0.7242, 0.1302, 0.772], ["O", 0.3943, 0.9516, 0.9128], ["Zn", 0.9591, 0.6063, 0.6888], ["Mg", 0.8331, 0.5182, 0.624], ["O", 0.6842, 0.343, 0.6009], ["Mg", 0.3177, 0.3555, 0.7368], ["O", 0.1526, 0.012, 0.9218], ["O", 0.5044, 0.9904, 0.5998], ["O", 0.6533, 0.4892, 0.6479], ["O", 0.6645, 0.8349, 0.6019], ["Mg", 0.8351, 0.6583, 0.8994], ["N", 0.4983, 0.5053, 0.9629], ["O", 0.5896, 0.9136, 0.6776], ["O", 0.8308, 0.1597, 0.9673], ["O", 0.4789, 0.6572, 0.6459], ["O", 0.1916, 0.7687, 0.7537], ["Mg", 0.4985, 0.8544, 0.9439], ["O", 0.9062, 0.2484, 0.7506], ["N", 0.8374, 0.6772, 0.9617], ["Zn", 0.0002, 0.919, 0.848], ["Zn", 0.7312, 0.1454, 0.6709], ["O", 0.9456, 0.4931, 0.8541], ["O", 0.1649, 0.834, 0.6007], ["Mg", 0.9327, 0.4061, 0.8181], ["Mg", 0.9458, 0.7788, 0.7866], ["O", 0.1189, 0.481, 0.7997], ["O", 0.8275, 0.856, 0.652], ["O", 0.6431, 0.6521, 0.7073], ["Mg", 0.8283, 0.3342, 0.7241], ["Mg", 0.3258, 0.9996, 0.9471], ["O", 0.9956, 0.4948, 0.6027], ["O", 0.0038, 0.4633, 0.7034], ["Zn", 0.2985, 0.515, 0.8111], ["Zn", 0.3334, 0.9925, 0.6203], ["O", 0.5041, 0.6646, 0.8073], ["Mg", 0.923, 0.4448, 0.8936], ["Zn", 0.4413, 0.0005, 0.6751], ["Zn", 0.1757, 0.158, 0.6214], ["O", 0.2562, 0.5051, 0.7445], ["Zn", 0.6305, 0.7669, 0.7742], ["Mg", 0.2729, 0.0174, 0.8912], ["O", 0.3332, 0.1634, 0.9669], ["Zn", 0.0976, 0.3582, 0.7686], ["N", 0.0008, 0.7945, 0.7004]]}, "definitions": "The barrier for holes is the channel's valence edge less the insulator's, and that for electrons is the insulator's conduction edge less the channel's. By our own rule, the glass's valence edge passes over one filled level for every 20 anions, which in oxides usually puts it 0.2 to 0.7 eV under the highest, and with nitrogen can put it further. Its conduction edge passes over up to as many empty levels that are spread over fewer than ten atoms.", "notes_on_the_results": {"why_null": "On GaN, this method put the conduction edge about 3 eV too low for MgO, and 1.5 eV too high for an oxide of Al and Ti, so it gives no barrier for electrons for insulators like those. Most of this design's stacks have no gap, so charge can cross their interfaces and pin the line-up. The mean barriers are left null, as are those of each stack with no gap."}, "run_times": ["r²SCAN and HSE06 on the channel's crystal (8 atoms): 8 s on 16 vCPUs (Intel Xeon).", "melt, quench and vibrations of the glass with PET-MAD, 6 runs (141 atoms): 3,472 to 3,669 s each on 4 vCPUs (AMD EPYC).", "r²SCAN relaxation of the glass in the DFT code, 6 runs (141 atoms): 331 to 997 s each on 16 vCPUs (AMD EPYC, Intel Xeon).", "levels of the glass in the DFT code, once with HSE06 and twice with dielectric-dependent PBE0, 6 runs (141 atoms): 510 to 981 s each on 16 vCPUs (AMD EPYC, Intel Xeon).", "melt and quench of the insulator on the channel with PET-MAD, 10 runs (309 atoms): 770 to 2,402 s each on 16 vCPUs (AMD EPYC, Intel Xeon).", "r²SCAN relaxation of the stack in the DFT code, 10 runs (405 atoms): 262 to 805 s each on 16 vCPUs (AMD EPYC, Intel Xeon)."]}